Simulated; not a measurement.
{"formula": "CaZnMn(AsO4)2(OH)·H2O", "space_group": "P1", "property": "refractive index and optical absorption", "method": {"name": "r²SCAN+U by independent particles, moved to HSE06's gap, without excitons, local fields, phonons or spin–orbit coupling", "program": "dft", "known_error": "We have no test on magnets, and in our tests on 54 other crystals with direct gaps over 1.2 eV, it missed the refractive index measured below the gap by 3% on average."}, "notes": ["In a magnet one shift for all transitions is crude, and those within an ion's own shell, which colour many such crystals, are missing.", "The onsets share the error of HSE06's gap. In our tests on 44 magnetic insulators of 3d metals, HSE06 missed the measured gap, mostly an edge of absorption, by 0.7 eV on average, and was usually too wide.", "The remaining notes are on the crystal's structure and ground state.", "In our tests on oxides, the gap in r²SCAN with a U missed measured ones by 0.5 eV on average, and was about as often too wide as too narrow.", "r²SCAN+U can choose the wrong magnetic order, or give one to a crystal that really has none."], "caution": "Some of these results are doubtful; see the notes after them.", "values": {"refractive_index_at_long_wavelengths": 1.8, "electronic_permittivity": 3.26, "refractive_index_at_589_nm": 1.83, "refractive_index_at_589_nm_by_polarisation": {"nearly perpendicular to the ac plane": 1.76, "at 24° from a": 1.83, "at 30° from c": 1.91}, "birefringence_at_long_wavelengths": 0.127, "birefringence_at_589_nm": 0.143, "abbe_number": 37, "onset_of_direct_absorption_at_1_per_μm_eV": 3.56, "onset_above_band_gap_eV": 0.08, "onset_of_direct_absorption_at_10_per_μm_eV": 4.82, "direct_absorption_at_589_nm_per_μm": 0, "efficiency_of_an_ideal_solar_cell_0.5_μm_thick_by_direct_absorption_percent": 0.2}, "structure": {"cell": {"a": 5.473, "b": 5.531, "c": 7.312, "alpha": 111.13, "beta": 96.38, "gamma": 109.9}, "sites": [["Ca", "1a", -0.0009, 0.0002, 0.0003], ["Zn", "1a", 0.9977, 0.9851, 0.496], ["Mn", "1a", 0.5043, 0.4986, 0.4979], ["H", "1a", 0.0303, 0.4926, 0.5209], ["H", "1a", 0.2088, 0.544, 0.7463], ["H", "1a", 0.79, 0.4553, 0.2649], ["As", "1a", 0.4136, 0.7882, 0.2006], ["As", "1a", 0.5855, 0.2093, 0.798], ["O", "1a", 0.1698, 0.4427, 0.5906], ["O", "1a", 0.2458, 0.7051, 0.967], ["O", "1a", 0.2481, 0.0768, 0.762], ["O", "1a", 0.3096, 0.032, 0.3489], ["O", "1a", 0.3202, 0.4947, 0.2532], ["O", "1a", 0.6779, 0.5044, 0.747], ["O", "1a", 0.6841, 0.9643, 0.6454], ["O", "1a", 0.7504, 0.923, 0.2373], ["O", "1a", 0.7532, 0.2909, 0.0303], ["O", "1a", 0.8296, 0.5547, 0.4167]], "relaxed_in": "r²SCAN+U (U = 1.7 eV on Mn)", "starting_structure": "a calculated one from the Materials Project"}, "ground_state": {"method": "r²SCAN+U", "program": "dft", "energy_above_hull_meV_per_atom": 0, "magnetic_order": "antiferromagnetic"}, "notes_on_the_results": {"notes": ["Every transition is moved up by 1.59 eV, which makes the least direct gap 3.53 eV, as in HSE06. The band gap in HSE06 is 3.48 eV, and without phonons nothing is absorbed between the two.", "The transition across r²SCAN+U's least direct gap is forbidden or nearly so: its Kane energy 2|p|²/m is under 0.01 eV. No transition at that point up to 3.0 eV higher has a mean Kane energy of 1 eV.", "Some polarisation reaches 1 per μm at 3.53 eV, but from 3.62 to 4.08 eV none does, and only at 4.17 eV do they all. The first polarisation lies at 33° from a and the last at 38° from b, 81° apart. In between, the strongest absorption falls back to 0.00 per μm, at 3.77 eV.", "Up to 11 eV, the mean ε₂, smoothed by 0.1 eV, has peaks of 0.87 at 4.9 eV and 2.6 at 8.1 eV.", "A weaker band lies below the main absorption, and the onset at 1 per μm may be either's."]}, "run_times": {"this_property": ["HSE06 single point with band energies (36 atoms, 24 k-points, bands at 6 k-points, spin-polarised): 99 s on 16 vCPUs (AMD EPYC).", "r²SCAN+U single point with independent-particle optics (36 atoms, 120 k-points, 240 bands, k·p interpolation between the k-points, spin-polarised): 5.4 min on 16 vCPUs (Intel Xeon).", "r²SCAN+U single point with independent-particle optics (36 atoms, 120 k-points, 1 k-point for the optics, 68 empty bands, spin-polarised): 5.9 min on 16 vCPUs (Intel Xeon).", "Together these used 3.5 vCPU-hours."]}}